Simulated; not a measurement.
{"series": "The ions of La(NH2)₃₋ₙ(NMe2)ₙ, in the gas", "what_changes": "the number of NH2 ligands that NMe2 replaces, n", "about": "These values are gathered from the members' own records, and the series may have further members that aren't given here. A pair of members is compared in the methods that have both. The methods disagree on it if two put it in opposite orders, each by more than any stated margin, and it's otherwise too close to tell if one is within that margin. Signs are counted likewise. A percentage is null where the mean size is within the margin. Agreement between methods doesn't show that they're right.", "quantities": [{"quantity": "the vertical ionisation energy, in eV", "methods_and_checks": ["Single points in PySCF, in a triple-zeta basis with diffuse functions (quadruple zeta for CCSD(T)), on ωB97X-D3(BJ) structures, with a shared spin–orbit shift and, unless the value is vertical, zero-point energy. A member may never have been made. The check that follows covers only the members that are marked as within it. On 24 measured vertical ionisation energies of transition metals' compounds (d⁰ and d¹⁰ halides and oxides, metallocenes and two carbonyls), ωB97M-V is off by a mean of 0.22 eV (2.3%), which passes the limit of 5% that was set beforehand, as do its trends."], "members": [{"member": "La(NH2)3", "ωB97M-V": 8.41, "PBE0-D3(BJ)": 7.75, "r²SCAN-D4": 7.42, "B2GP-PLYP-D3(BJ)": 8.11, "CCSD(T)": 8.34}, {"member": "La(NH2)(NMe2)2", "ωB97M-V": 7.31, "PBE0-D3(BJ)": 6.8, "r²SCAN-D4": 6.51, "B2GP-PLYP-D3(BJ)": 7.28, "CCSD(T)": 7.3}, {"member": "La(NMe2)3", "ωB97M-V": 7.2, "PBE0-D3(BJ)": 6.58, "r²SCAN-D4": 6.25, "B2GP-PLYP-D3(BJ)": 7.15}], "agreement": {"margin": 0.05, "all methods": {"on_each_member's_sign": {"agree": 3, "disagree": 0}, "on_each_pair's_order": {"agree": 3, "disagree": 0}}, "PBE0-D3(BJ) against ωB97M-V": {"on_each_member's_sign": {"agree": 3, "disagree": 0}, "on_each_pair's_order": {"agree": 3, "disagree": 0}, "mean_difference": -0.597, "mean_absolute_difference_as_percent_of_the_mean_size": 7.8, "mean_absolute_difference_in_changes_between_members_as_percent_of_their_mean_size": 12.4}, "r²SCAN-D4 against ωB97M-V": {"on_each_member's_sign": {"agree": 3, "disagree": 0}, "on_each_pair's_order": {"agree": 3, "disagree": 0}, "mean_difference": -0.913, "mean_absolute_difference_as_percent_of_the_mean_size": 12.0, "mean_absolute_difference_in_changes_between_members_as_percent_of_their_mean_size": 15.7}, "B2GP-PLYP-D3(BJ) against ωB97M-V": {"on_each_member's_sign": {"agree": 3, "disagree": 0}, "on_each_pair's_order": {"agree": 3, "disagree": 0}, "mean_difference": -0.127, "mean_absolute_difference_as_percent_of_the_mean_size": 1.7, "mean_absolute_difference_in_changes_between_members_as_percent_of_their_mean_size": 22.3}, "CCSD(T) against ωB97M-V": {"on_each_member's_sign": {"agree": 2, "disagree": 0}, "on_each_pair's_order": {"agree": 1, "disagree": 0}, "mean_difference": -0.04, "mean_absolute_difference_as_percent_of_the_mean_size": 0.5, "mean_absolute_difference_in_changes_between_members_as_percent_of_their_mean_size": 5.5}}}, {"quantity": "the adiabatic ionisation energy, in eV", "methods_and_checks": ["Single points in PySCF, in a triple-zeta basis with diffuse functions (quadruple zeta for CCSD(T)), on ωB97X-D3(BJ) structures, with a shared spin–orbit shift and, unless the value is vertical, zero-point energy. A member may never have been made. Each ion has the lowest form that any start reached. Other isomers weren't searched for, and may lie lower. The check that follows covers only the members that are marked as within it. On 23 measured adiabatic ionisation energies of transition metals' compounds (small oxides, carbonyls, Cp compounds and three monofluorides), ωB97M-V is off by a mean of 0.22 eV (2.9%), which passes the limit of 5% that was set beforehand, as do its trends."], "members": [{"member": "La(NH2)3", "ωB97M-V": 7.63, "PBE0-D3(BJ)": 7.38, "r²SCAN-D4": 7.22, "B2GP-PLYP-D3(BJ)": 7.59, "CCSD(T)": 7.67}, {"member": "La(NH2)(NMe2)2", "ωB97M-V": 6.65, "PBE0-D3(BJ)": 6.51, "r²SCAN-D4": 6.38, "B2GP-PLYP-D3(BJ)": 6.65, "CCSD(T)": 6.72}, {"member": "La(NMe2)3", "ωB97M-V": 6.52, "PBE0-D3(BJ)": 6.37, "r²SCAN-D4": 6.24, "B2GP-PLYP-D3(BJ)": 6.5}], "agreement": {"margin": 0.05, "all methods": {"on_each_member's_sign": {"agree": 3, "disagree": 0}, "on_each_pair's_order": {"agree": 3, "disagree": 0}}, "PBE0-D3(BJ) against ωB97M-V": {"on_each_member's_sign": {"agree": 3, "disagree": 0}, "on_each_pair's_order": {"agree": 3, "disagree": 0}, "mean_difference": -0.18, "mean_absolute_difference_as_percent_of_the_mean_size": 2.6, "mean_absolute_difference_in_changes_between_members_as_percent_of_their_mean_size": 9.9}, "r²SCAN-D4 against ωB97M-V": {"on_each_member's_sign": {"agree": 3, "disagree": 0}, "on_each_pair's_order": {"agree": 3, "disagree": 0}, "mean_difference": -0.32, "mean_absolute_difference_as_percent_of_the_mean_size": 4.6, "mean_absolute_difference_in_changes_between_members_as_percent_of_their_mean_size": 12.6}, "B2GP-PLYP-D3(BJ) against ωB97M-V": {"on_each_member's_sign": {"agree": 3, "disagree": 0}, "on_each_pair's_order": {"agree": 3, "disagree": 0}, "mean_difference": -0.02, "mean_absolute_difference_as_percent_of_the_mean_size": 0.3, "mean_absolute_difference_in_changes_between_members_as_percent_of_their_mean_size": 3.6}, "CCSD(T) against ωB97M-V": {"on_each_member's_sign": {"agree": 2, "disagree": 0}, "on_each_pair's_order": {"agree": 1, "disagree": 0}, "mean_difference": 0.055, "mean_absolute_difference_as_percent_of_the_mean_size": 0.8, "mean_absolute_difference_in_changes_between_members_as_percent_of_their_mean_size": 3.1}}}, {"quantity": "the adiabatic electron affinity, in eV", "methods_and_checks": ["Single points in PySCF, in a triple-zeta basis with diffuse functions (quadruple zeta for CCSD(T)), on ωB97X-D3(BJ) structures, with a shared spin–orbit shift and, unless the value is vertical, zero-point energy. A member may never have been made. Each ion has the lowest form that any start reached. Other isomers weren't searched for, and may lie lower. The check that follows covers only the members that are marked as within it. On 36 measured adiabatic electron affinities of transition metals' compounds (mostly oxides and carbonyls, with only two halides), ωB97M-V is off by a mean of 0.20 eV (9.8%), which passes the limit of 12% that was set beforehand, as do its trends."], "members": [{"member": "La(NH2)3", "ωB97M-V": 0.13, "PBE0-D3(BJ)": 0.27, "r²SCAN-D4": 0.28, "B2GP-PLYP-D3(BJ)": 0.26, "CCSD(T)": 0.32}, {"member": "La(NH2)(NMe2)2", "ωB97M-V": 0.19, "PBE0-D3(BJ)": 0.32, "r²SCAN-D4": 0.36, "B2GP-PLYP-D3(BJ)": 0.29, "CCSD(T)": 0.36}, {"member": "La(NMe2)3", "ωB97M-V": 0.26, "PBE0-D3(BJ)": 0.42, "r²SCAN-D4": 0.45, "B2GP-PLYP-D3(BJ)": 0.37}], "agreement": {"margin": 0.05, "all methods": {"on_each_member's_sign": {"agree": 3, "disagree": 0}, "on_each_pair's_order": {"agree": 2, "disagree": 0, "too_close_to_tell": 1}}, "PBE0-D3(BJ) against ωB97M-V": {"on_each_member's_sign": {"agree": 3, "disagree": 0}, "on_each_pair's_order": {"agree": 2, "disagree": 0, "too_close_to_tell": 1}, "mean_difference": 0.143, "mean_absolute_difference_as_percent_of_the_mean_size": 74.1, "mean_absolute_difference_in_changes_between_members_as_percent_of_their_mean_size": 23.1}, "r²SCAN-D4 against ωB97M-V": {"on_each_member's_sign": {"agree": 3, "disagree": 0}, "on_each_pair's_order": {"agree": 3, "disagree": 0}, "mean_difference": 0.17, "mean_absolute_difference_as_percent_of_the_mean_size": 87.9, "mean_absolute_difference_in_changes_between_members_as_percent_of_their_mean_size": 30.8}, "B2GP-PLYP-D3(BJ) against ωB97M-V": {"on_each_member's_sign": {"agree": 3, "disagree": 0}, "on_each_pair's_order": {"agree": 2, "disagree": 0, "too_close_to_tell": 1}, "mean_difference": 0.113, "mean_absolute_difference_as_percent_of_the_mean_size": 58.6, "mean_absolute_difference_in_changes_between_members_as_percent_of_their_mean_size": 23.1}, "CCSD(T) against ωB97M-V": {"on_each_member's_sign": {"agree": 2, "disagree": 0}, "on_each_pair's_order": {"agree": 0, "disagree": 0, "too_close_to_tell": 1}, "mean_difference": 0.18, "mean_absolute_difference_as_percent_of_the_mean_size": 112.5, "mean_absolute_difference_in_changes_between_members_as_percent_of_their_mean_size": 33.3}}}, {"quantity": "the peak of the total cross section for ionisation by electrons, in Å²", "methods_and_checks": ["The binary-encounter-Bethe (BEB) model, on PySCF's Hartree–Fock orbitals with its threshold moved to DFT's ionisation energy, or on G₀W₀'s levels from ωB97X-D3(BJ). Both have core potentials beyond Ne. On 1 measured peak cross section of a transition metal's compound, BEB on Hartree–Fock's levels is off by 0.30 Å² (2.0%), but that is too few to judge."], "members": [{"member": "La(NH2)3", "BEB on Hartree–Fock's levels": 13.8, "BEB on G₀W₀'s levels": 15.7}, {"member": "La(NH2)(NMe2)2", "BEB on Hartree–Fock's levels": 24.3, "BEB on G₀W₀'s levels": 27.8}, {"member": "La(NMe2)3", "BEB on Hartree–Fock's levels": 29.4, "BEB on G₀W₀'s levels": 33.8}], "agreement": {"BEB on G₀W₀'s levels against BEB on Hartree–Fock's levels": {"on_each_member's_sign": {"agree": 3, "disagree": 0}, "on_each_pair's_order": {"agree": 3, "disagree": 0}, "mean_difference": 3.27, "mean_absolute_difference_as_percent_of_the_mean_size": 14.5, "mean_absolute_difference_in_changes_between_members_as_percent_of_their_mean_size": 16.0}}}, {"quantity": "the mean static electronic polarisability, in Å³", "methods_and_checks": ["ωB97M-V without its VV10 term, in PySCF, with all electrons in x2c-TZVPPall and diffuse functions. The polarisability is the electronic part alone, from the dipole in small static fields. The check that follows covers only the members that are marked as within it. On 16 measured polarisabilities (of hydrides, halides, three metallocenes and OsO4), ωB97M-V is off by a mean of 0.31 Å³ (3.6%), which passes the limit of 6% that was set beforehand, as do its trends."], "members": [{"member": "La(NH2)3", "ωB97M-V": 11.9}, {"member": "La(NH2)(NMe2)2", "ωB97M-V": 19.8}, {"member": "La(NMe2)3", "ωB97M-V": 23.8}]}]}